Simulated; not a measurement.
{"formula": "Ca2NiZn", "space_group": "Amm2", "property": "orbital make-up of the electronic states", "method": {"name": "r²SCAN, with Löwdin's projections of the states", "program": "our DFT code", "known_error": "In our tests on 61 crystals, our DFT code and VASP agreed within 0.05 eV on a centre and 1 point on a share nine times in ten, but another choice of orbitals often changes a share by 10 to 60% of itself, and typically moves a centre by 0.1 eV, or by 0.3 for an early metal's d and 0.7 for a metal's p."}, "notes": ["Our DFT code projects the states on free atoms' orbitals, made orthogonal by Löwdin's method, and our own script averages over energy, so counts and shares are approximate.", "A shell's centre is the mean energy of the middle 80% of its filled states, over all its element's atoms, and its marks are the means around their 10% and 90% points. Its count includes its share of the bonds, so a formally empty shell has one too.", "In our tests against measurement (in arXiv:1505.05245 and arXiv:2007.11150), r²SCAN put the d states of Zn and Cd 1.6 to 3.2 eV too high.", "Energies are from the Fermi level, and states are counted down to −12 eV, or −17 for Zn 3d. A shell may have gaps between its marks, so its centre is a mean and needn't be a level. Weight in a distant band can pull a mark far out, and the centre too.", "Densities of states are of both spins, and are converged to about 5%, except beside narrow peaks and in dips. Those at the Fermi level are averaged over about 0.1 eV, so beside a steep edge they take in its tail.", "The empty d shell of Ca is projected on for the shares, and not for the counts.", "The d shell of Ca is wide enough to take in part of the neighbours' states, so its weight at the Fermi level can be too high."], "caution": "Some of these results are doubtful; see the notes after them.", "structure": {"cell": {"a": 4.181, "b": 4.248, "c": 10.748}, "sites": [["Ca", "2a", 0, 0, 0], ["Ca", "2b", 0.5, 0, 0.2847], ["Ni", "2a", 0, 0, 0.6944], ["Zn", "2b", 0.5, 0, 0.5872]], "relaxed_in": "r²SCAN", "starting_structure": "a calculated one from the Alexandria database"}, "values": {"filled_shells": {"Ni 3d": {"electrons_per_atom": 9.2, "centre_eV": -1.44, "lower_mark_eV": -2.0, "upper_mark_eV": -1.0}, "Zn 3d": {"electrons_per_atom": 10.0, "centre_eV": -7.41, "lower_mark_eV": -7.5, "upper_mark_eV": -7.4}}, "states_at_the_fermi_level_per_eV_per_atom": 0.56, "mean_states_per_eV_per_atom_in_ranges_from_the_fermi_level": {"−1.5 to 0 eV": 1.23, "−0.3 to 0 eV": 0.5, "0 to 0.3 eV": 0.68, "0 to 1.5 eV": 0.81}, "shares_at_the_fermi_level_percent": {"Ca 3d": 39, "Ni 3d": 17, "the rest": 44}, "states_at_the_fermi_level_per_eV_per_atom_of_its_element": {"Ca 3d": 0.43, "Ni 3d": 0.39, "Zn 3d": 0.009}}, "ground_state": {"method": "r²SCAN", "program": "our DFT code", "energy_above_hull_meV_per_atom": 23, "magnetic_order": "none"}, "notes_on_the_results": {"notes": ["Within 1.5 eV of the Fermi level the density of states, per eV and atom and averaged over about 0.1 eV, is highest (3.47) at −1.35 eV. It stays above half of that from −1.73 to −1.12 eV, which reaches beyond those 1.5 eV. Within 1.5 eV of the Fermi level it is lowest (0.46) at −0.40 eV.", "The rest of the states lies in shells that aren't named, such as most elements' outer s, or in no orbital, as between the atoms. At the Fermi level it is so large that the named shells are a poor description. Most metals' empty p shells aren't projected on, so their neighbours' counts and shares take in part of that weight."]}, "run_times": {"this_property": ["Our DFT code, r²SCAN single point with density of states, 2 runs (4 atoms, 9×9×9 k-mesh, 4,624-point k-mesh for the density of states): 24 to 25 s each on 16 vCPUs.", "Of these, the runs added for the analysis of the shells (methods run: r²SCAN) used 6.7 vCPU-minutes.", "Of these, the runs added for the analysis of the Fermi level (methods run: r²SCAN) used 6.4 vCPU-minutes.", "A calculation may also rest on runs that weren't added for it."]}}